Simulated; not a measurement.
{"formula": "CaLa2Y4", "space_group": "R-3m", "property": "orbital make-up of the electronic states", "method": {"name": "r²SCAN, with Löwdin's projections of the states", "program": "our DFT code", "known_error": "In our tests on 61 crystals, our DFT code and VASP agreed within 0.05 eV on a centre and 1 point on a share nine times in ten, but another choice of orbitals often changes a share by 10 to 60% of itself, and typically moves a centre by 0.1 eV, or by 0.3 for an early metal's d and 0.7 for a metal's p."}, "notes": ["Our DFT code projects the states on free atoms' orbitals, made orthogonal by Löwdin's method, and our own script averages over energy, so counts and shares are approximate.", "A shell's centre is the mean energy of the middle 80% of its filled states, over all its element's atoms, and its marks are the means around their 10% and 90% points. Its count includes its share of the bonds, so a formally empty shell has one too.", "Energies are from the Fermi level, and states are counted down to −12 eV, or −17 for La 5d and Y 4d. A shell may have gaps between its marks, so its centre is a mean and needn't be a level. Weight in a distant band can pull a mark far out, and the centre too.", "Densities of states are of both spins, and are converged to about 5%, except beside narrow peaks and in dips. Those at the Fermi level are averaged over about 0.1 eV, so beside a steep edge they take in its tail.", "The rest of the states lies in shells that aren't named, such as most elements' outer s, or in no orbital, as between the atoms. Most metals' empty p shells aren't projected on, so their neighbours' counts and shares take in part of that weight.", "The empty d shell of Ca is projected on for the shares, and not for the counts.", "The d shells of Ca, La and Y are wide enough to take in part of the neighbours' states, so their weight in the filled states and at the Fermi level can be too high.", "The f shell of La is empty in the free atom, so its count is mixed in from other states, and its weight in the filled states and at the Fermi level depends much on the projection.", "The remaining notes are on the crystal's structure and ground state.", "r²SCAN can give a metal moments that are too large, or that the real one lacks, and can choose the wrong order."], "caution": "The crystal's structure or ground state is in some doubt; see the notes after the results.", "values": {"filled_shells": {"La 5d": {"electrons_per_atom": 2.5, "centre_eV": -1.02, "lower_mark_eV": -1.9, "upper_mark_eV": -0.3}, "La 4f": {"electrons_per_atom": 0.1, "centre_eV": -0.67, "lower_mark_eV": -1.4, "upper_mark_eV": -0.1}, "Y 4d": {"electrons_per_atom": 2.0, "centre_eV": -0.9, "lower_mark_eV": -1.9, "upper_mark_eV": -0.2}}, "states_at_the_fermi_level_per_eV_per_atom": 0.85, "mean_states_per_eV_per_atom_in_ranges_from_the_fermi_level": {"−1.5 to 0 eV": 1.24, "−0.3 to 0 eV": 0.95, "0 to 0.3 eV": 0.92, "0 to 1.5 eV": 1.51}, "shares_at_the_fermi_level_percent": {"Y 4d": 59, "La 5d": 18, "Ca 3d": 7, "La 4f": 3, "the rest": 13}, "states_at_the_fermi_level_per_eV_per_atom_of_its_element": {"Ca 3d": 0.41, "La 5d": 0.54, "La 4f": 0.086, "Y 4d": 0.87}}, "structure": {"cell": {"a": 3.704, "c": 63.612}, "sites": [["Ca", "3a", 0, 0, 0], ["La", "6c", 0, 0, 0.4299], ["Y", "6c", 0, 0, 0.144], ["Y", "6c", 0, 0, 0.2827]], "relaxed_in": "r²SCAN", "starting_structure": "a calculated one from the Alexandria database"}, "ground_state": {"method": "r²SCAN", "program": "our DFT code", "energy_above_hull_meV_per_atom": 43, "magnetic_order": "antiferromagnetic", "kind_of_order_is_decided_in_this_method": false}, "notes_on_the_results": {"notes": ["Within 1.5 eV of the Fermi level the density of states, per eV and atom and averaged over about 0.1 eV, is highest (2.03) at +1.10 eV. Within 1.5 eV of the Fermi level it is lowest (0.82) at +0.05 eV.", "The remaining notes are on the crystal's structure and ground state.", "The magnetic order is undecided, since the lowest states are too close to rank with confidence."]}, "run_times": {"this_property": ["Our DFT code, r²SCAN single point with density of states, 2 runs (14 atoms, 11×11×11 k-mesh, 20×20×20 k-mesh for the density of states, spin-polarised): 17 to 19 min each on 32 vCPUs (AMD EPYC).", "Of these, the runs added for the analysis of the shells (methods run: r²SCAN) used 10 vCPU-hours.", "Of these, the runs added for the analysis of the Fermi level (methods run: r²SCAN) used 9.1 vCPU-hours.", "A calculation may also rest on runs that weren't added for it."]}}